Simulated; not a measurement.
{"formula": "BaClF", "space_group": "P4/nmm", "property": "the elastic constants, and the bulk, shear and Young's moduli", "method": {"name": "small strains, starting from the crystal as relaxed in LDA", "program": "our DFT code", "run_in": "LDA", "as_run": ["Our DFT code strained the relaxed crystal, in LDA."], "in_general": "The cell is strained slightly along each independent direction, its atoms are relaxed, and the elastic constants are read from the stresses, in the ground state's own method and magnetic order. The moduli are Hill's means for a dense polycrystal at 0 K. They say how a perfect crystal gives at first, and nothing of when it yields or breaks. Our DFT code, VASP or ABINIT gives the forces and stresses, and our own scripts fit the constants to them. Outside our DFT code they also relax the atoms, and they correct VASP's stress for its cutoff."}, "notes": ["Our DFT code strained the relaxed crystal, in LDA."], "values": {"bulk_modulus_in_GPa": 56, "shear_modulus_in_GPa": 23, "Young's_modulus_in_GPa": 60}, "structure": {"origin_choice": 2, "cell": {"a": 4.282, "c": 7.042}, "sites": [["Ba", "2c", 0.25, 0.25, 0.2058], ["Cl", "2c", 0.25, 0.25, 0.6489], ["F", "2a", 0.75, 0.25, 0]], "relaxed_in": "LDA", "starting_structure": "a measured one from the Crystallography Open Database"}, "notes_on_the_results": {"notes": ["Elastic constants in GPa (atoms relaxed under strains of about 1%, x along a and y in the plane of a and b): C₁₁ = 88.5, C₁₂ = 33.6, C₁₃ = 45.8, C₃₃ = 77.1, C₄₄ = 22.5, C₆₆ = 28.8.", "A polycrystal, by Hill's mean: bulk modulus 56.0 GPa, shear modulus 22.8 GPa, Young's modulus 60.3 GPa, Poisson's ratio 0.32."]}, "run_times": {"this_calculation": ["Our DFT code, LDA relaxation in a fixed cell for the elastic constants, 5 runs (6 atoms, 128 k-points): from 2 s (1 step) to 14 s (5 steps) on 4 vCPUs, summing to 44 s."]}}